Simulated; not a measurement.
{"series": "Capture at the (0/-1) level of As_Si in 4H-SiC, alone and with a neighbouring defect", "what_changes": "the neighbour", "about": "These values are gathered from the members' own records, and the series may have further members that aren't given here. A pair of members is compared in the methods that have both. The methods disagree on it if two put it in opposite orders, each by more than any stated margin, and it's otherwise too close to tell if one is within that margin. Signs are counted likewise. A percentage is null where the mean size is within the margin. Agreement between methods doesn't show that they're right.", "quantities": [{"quantity": "the level above the valence band, in eV", "methods_and_checks": ["DFT, in supercells of 120 to 224 sites, with the screened hybrid HSE06, r²SCAN with 1/ε∞ of exact exchange (DD-r²SCAN), the middle-range hybrid HISS and plain r²SCAN. Each has its own band edges and its own curves, along the line between the two charges' minima. A small v is a vacancy. HSE06's levels passed their lab check, missing 55 measured ones, mostly in Si, Ge and GaN, by 0.13 eV on average (10% of the gap), while HISS's and r²SCAN's failed it. HSE06's differences within a host missed by 0.14 eV, nearly their own mean size, its only three in oxides were about 0.4 eV too shallow, and no gate oxide or silicon nitride was checked."], "members": [{"member": "As_Si–v_C", "note": "It lies on the hexagonal site of Si and the quasi-cubic site of C.", "HSE06": 2.4, "DD-r²SCAN": 2.6, "HISS": 2.82, "r²SCAN": 2.03}, {"member": "As_Si–v_Si", "note": "It lies on the hexagonal site of Si and the quasi-cubic site of Si. Its own record has further notes. The search for starts, in HSE06 or r²SCAN, met a state well under its own lowest As_Si–v_Si(0), at this charge or another, in which the host had rearranged further or another defect had formed. That state wasn't taken as a start.", "HSE06": 1.9, "DD-r²SCAN": 2.08, "HISS": 2.28, "r²SCAN": 1.52}, {"member": "As_Si–Be_Si", "note": "It lies on the hexagonal site of Si and the quasi-cubic site of Si.", "HSE06": 0.73, "DD-r²SCAN": 0.91, "HISS": 1.07, "r²SCAN": 0.43}, {"member": "As_Si–C_i", "note": "It lies on the hexagonal site of Si.", "HSE06": 2.19, "DD-r²SCAN": 2.36, "HISS": 2.55, "r²SCAN": 1.8}, {"member": "As_Si–Mg_Si", "note": "It lies on the quasi-cubic site of Si and the quasi-cubic site of Si.", "HSE06": 0.78, "DD-r²SCAN": 0.94, "r²SCAN": 0.5}, {"member": "As_Si–Si_C", "note": "It lies on the hexagonal site of C and the quasi-cubic site of Si. 0 is never the stable charge. It's outside the gap in r²SCAN.", "HSE06": 3.08, "DD-r²SCAN": 3.27, "HISS": 3.54, "r²SCAN": 2.64}, {"member": "As_Si–Cl_C", "note": "It lies on the hexagonal site of C and the hexagonal site of Si. Its own record has further notes. It's outside the gap in r²SCAN.", "HSE06": 3.11, "DD-r²SCAN": 3.19, "HISS": 3.49, "r²SCAN": 2.62}]}, {"quantity": "the mean of the two charges' relaxation energies, in eV", "methods_and_checks": ["DFT, in supercells of 120 to 224 sites, with the screened hybrid HSE06, r²SCAN with 1/ε∞ of exact exchange (DD-r²SCAN), the middle-range hybrid HISS and plain r²SCAN. Each has its own band edges and its own curves, along the line between the two charges' minima. A small v is a vacancy. These missed their lab check: 20 in HSE06, mostly in GaN, were too large by 0.17 eV on average (53% of their mean), as an offset and not a factor, though changes within a host were good to 28%."], "members": [{"member": "As_Si–v_C", "note": "It lies on the hexagonal site of Si and the quasi-cubic site of C.", "HSE06": 0.53, "DD-r²SCAN": 0.57, "HISS": 0.62, "r²SCAN": 0.51}, {"member": "As_Si–v_Si", "note": "It lies on the hexagonal site of Si and the quasi-cubic site of Si. Its own record has further notes.", "HSE06": 0.29, "HISS": 0.39, "r²SCAN": 0.26}, {"member": "As_Si–Be_Si", "note": "It lies on the hexagonal site of Si and the quasi-cubic site of Si. HSE06's, DD-r²SCAN's and r²SCAN's rest on an extended curve.", "HSE06": 0.63, "DD-r²SCAN": 0.68, "HISS": 0.81, "r²SCAN": 0.47}, {"member": "As_Si–C_i", "note": "It lies on the hexagonal site of Si.", "HSE06": 0.44, "DD-r²SCAN": 0.46, "HISS": 0.51, "r²SCAN": 0.41}, {"member": "As_Si–Mg_Si", "note": "It lies on the quasi-cubic site of Si and the quasi-cubic site of Si.", "HSE06": 0.38, "DD-r²SCAN": 0.4, "HISS": 0.49, "r²SCAN": 0.27}, {"member": "As_Si–Si_C", "note": "It lies on the hexagonal site of C and the quasi-cubic site of Si. 0 is never the stable charge.", "HSE06": 0.43, "HISS": 0.49, "r²SCAN": 0.38}, {"member": "As_Si–Cl_C", "note": "It lies on the hexagonal site of C and the hexagonal site of Si. Its own record has further notes.", "HSE06": 0.52, "DD-r²SCAN": 0.63, "HISS": 0.66, "r²SCAN": 0.49}]}, {"quantity": "the classical barrier to capturing an electron, in eV, where the level is in the gap and the curves give one under 2.5", "methods_and_checks": ["DFT, in supercells of 120 to 224 sites, with the screened hybrid HSE06, r²SCAN with 1/ε∞ of exact exchange (DD-r²SCAN), the middle-range hybrid HISS and plain r²SCAN. Each has its own band edges and its own curves, along the line between the two charges' minima. A small v is a vacancy. These missed their lab check: half of 16 in HSE06 were 0.12 to 2.3 eV where the measured activation energy is under 0.09, so a high one doesn't show that the real capture is slow."], "members": [{"member": "As_Si–v_C", "note": "It lies on the hexagonal site of Si and the quasi-cubic site of C.", "HSE06": 0.07, "r²SCAN": 0.01}, {"member": "As_Si–v_Si", "note": "It lies on the hexagonal site of Si and the quasi-cubic site of Si. Its own record has further notes. DD-r²SCAN's and r²SCAN's rest on an extended curve."}, {"member": "As_Si–Be_Si", "note": "It lies on the hexagonal site of Si and the quasi-cubic site of Si."}, {"member": "As_Si–C_i", "note": "It lies on the hexagonal site of Si."}, {"member": "As_Si–Mg_Si", "note": "It lies on the quasi-cubic site of Si and the quasi-cubic site of Si."}, {"member": "As_Si–Si_C", "note": "It lies on the hexagonal site of C and the quasi-cubic site of Si. 0 is never the stable charge.", "HSE06": 0.08, "DD-r²SCAN": 0.03, "HISS": 0.07}, {"member": "As_Si–Cl_C", "note": "It lies on the hexagonal site of C and the hexagonal site of Si. Its own record has further notes. DD-r²SCAN's rests on an extended curve.", "DD-r²SCAN": 0.04, "HISS": 0.09}]}, {"quantity": "the classical barrier to capturing a hole, in eV, where the level is in the gap and the curves give one under 2.5", "methods_and_checks": ["DFT, in supercells of 120 to 224 sites, with the screened hybrid HSE06, r²SCAN with 1/ε∞ of exact exchange (DD-r²SCAN), the middle-range hybrid HISS and plain r²SCAN. Each has its own band edges and its own curves, along the line between the two charges' minima. A small v is a vacancy. These missed their lab check: half of 16 in HSE06 were 0.12 to 2.3 eV where the measured activation energy is under 0.09, so a high one doesn't show that the real capture is slow."], "members": [{"member": "As_Si–v_C", "note": "It lies on the hexagonal site of Si and the quasi-cubic site of C. HSE06's is over 2.5."}, {"member": "As_Si–v_Si", "note": "It lies on the hexagonal site of Si and the quasi-cubic site of Si. Its own record has further notes."}, {"member": "As_Si–Be_Si", "note": "It lies on the hexagonal site of Si and the quasi-cubic site of Si. HSE06's, DD-r²SCAN's, HISS's and r²SCAN's rest on an extended curve.", "HSE06": 0.03, "DD-r²SCAN": 0.08, "HISS": 0.09, "r²SCAN": 0.01}, {"member": "As_Si–C_i", "note": "It lies on the hexagonal site of Si. HSE06's is over 2.5. r²SCAN's rests on an extended curve."}, {"member": "As_Si–Mg_Si", "note": "It lies on the quasi-cubic site of Si and the quasi-cubic site of Si. HSE06's, DD-r²SCAN's, HISS's and r²SCAN's rest on an extended curve."}, {"member": "As_Si–Si_C", "note": "It lies on the hexagonal site of C and the quasi-cubic site of Si. 0 is never the stable charge. HSE06's is over 2.5."}, {"member": "As_Si–Cl_C", "note": "It lies on the hexagonal site of C and the hexagonal site of Si. Its own record has further notes. HSE06's is over 2.5."}]}]}